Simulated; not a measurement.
{"formula": "Rh3Ge", "space_group": "I4/mcm", "property": "electric field gradients and quadrupole couplings", "method": {"name": "r²SCAN", "program": "dft", "known_error": "In our tests on 74 crystals, 83 quadrupole couplings of various elements lay typically 10% from the measured ones, and within 25% four times in five, though small ones can be far off."}, "notes": ["The gradients are for atoms at rest. Vzz is the tensor's principal value of largest size. A coupling is the size of eQVzz/h, for the isotope's tabulated quadrupole moment Q (Stone, IAEA, INDC(NDS)-0833, 2021). A site's number counts its element's sites in the structure's order."], "caution": "Some of these results are doubtful; see the notes after them.", "values": {"sites": {"Rh1": {"Vzz_1e21_V_per_m2": -4.48, "asymmetry": 0.0}, "Rh2": {"Vzz_1e21_V_per_m2": -4.99, "asymmetry": 0.36}, "Ge": {"Vzz_1e21_V_per_m2": -5.18, "asymmetry": 0.0, "Vzz_axis": "along c", "isotope": "73Ge", "quadrupole_coupling_size_MHz": 24.5, "highest_NQR_line_MHz": 4.09}}}, "structure": {"cell": {"a": 5.212, "c": 8.187}, "sites": [["Rh", "4a", 0, 0, 0.25], ["Rh", "8h", 0.1872, 0.6872, 0], ["Ge", "4b", 0, 0.5, 0.25]], "relaxed_in": "r²SCAN", "starting_structure": "a calculated one from the Open Quantum Materials Database"}, "ground_state": {"method": "r²SCAN", "program": "dft", "energy_above_hull_meV_per_atom": 41, "magnetic_order": "none"}, "notes_on_the_results": {"notes": ["By Löwdin's projections, Ge's p orbital along the axis of Vzz holds 0.97 electrons, and the two across it 0.90 each on average. These counts move charge from anions to cations, so they compare only between sites with like neighbours, and to about 0.03 electron. In our tests an imbalance of under 0.2 electron followed the gradient poorly.", "At Rh1 and Rh2, a coarser mesh of k-points may change the gradient by up to a quarter, or by 0.04 × 10²¹ V/m² where it is small."]}, "run_times": {"this_property": ["r²SCAN single point with electric field gradients (8 atoms, 3,888 k-points): 14 s on 16 vCPUs (AMD EPYC).", "r²SCAN single point with electric field gradients (8 atoms, 12×12×12 k-mesh): 20 s on 4 vCPUs (AMD EPYC).", "r²SCAN single point (8 atoms, 800 k-points): 20 s on 4 vCPUs (AMD EPYC).", "Together these used 6.4 vCPU-minutes."]}}